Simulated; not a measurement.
{"formula": "Bi12SnO20", "space_group": "I23", "property": "large polarons", "method": {"name": "r²SCAN, by Fröhlich's model and Feynman's solution of it, from the band masses, the Born charges and the vibrations at Γ", "program": "dft", "known_error": "In our tests on six simple semiconductors and halides, the electrons' coupling lay within 20% of the value that follows from measurements in five (listed by Devreese, arXiv:cond-mat/0004497) and was half of it in CuCl (whose measured phonon we took from memory), and holes, edges of d or f bands and compounds of Pb, Bi or Po weren't tested."}, "notes": ["Spin–orbit coupling is left out. Where the edge is made of the p, d or f levels of Bi or Sn, it can change a mass severalfold, and the other values change with the mass.", "Masses are in electron masses, at the polar phonons' energy from each band edge, and α is the Fröhlich coupling. The model leaves out short-range forces, which can trap a carrier whatever its α.", "The remaining notes are on the crystal's structure and ground state.", "With spin–orbit coupling a gap in r²SCAN is usually too narrow, so it needn't be nearer the real one than the gap without."], "caution": "The crystal's structure or ground state is in some doubt; see the notes after the results.", "values": {"electron_frohlich_coupling": 2.35, "electron_polaron_binding_meV": 112, "electron_polaron_mass_m_e": 1.2, "hole_frohlich_coupling": 2.8, "hole_polaron_binding_meV": 135, "hole_polaron_mass_m_e": 2.2, "mean_longitudinal_polar_phonon_meV": 46}, "structure": {"cell": {"a": 10.26}, "sites": [["Bi", "24f", 0.0153, 0.1767, 0.3198], ["Sn", "2a", 0, 0, 0], ["O", "8c", 0.1888, 0.1888, 0.1888], ["O", "8c", 0.3894, 0.3894, 0.3894], ["O", "24f", 0.0119, 0.3661, 0.7455]], "relaxed_in": "r²SCAN", "starting_structure": "a calculated one from the Materials Cloud three-dimensional crystals database, as copied in the data set Massive Atomic Diversity"}, "ground_state": {"method": "r²SCAN", "program": "dft", "energy_above_hull_meV_per_atom": 16, "magnetic_order": "none"}, "notes_on_the_results": {"notes": ["ε∞ is 5.74 and ε₀ is 39.4, and 1/ε∞ − 1/ε₀, as a mean over directions, is 0.149. The longitudinal polar modes that screen most lie between 17 and 79 meV. One mean stands for them only roughly.", "Electrons, at H: the conductivity mass is 0.75, and α uses ⟨√m⟩² = 0.77, over 2 bands. Summed over the polar modes, α is 2.35, and with a mean phonon of 46 meV the length √(ħ/2mω) is 10.3 Å. The polaron is bound by 112 meV, and its mass is 1.2. The bands' mixing, which is left out, would make the polaron heavier. By direction and band, the masses run from about 0.33 to 2.5 or more, so one mass stands for them only roughly.", "Holes, at Γ: the conductivity mass is 1.3, and α uses ⟨√m⟩² = 1.1, over 3 bands. Summed over the polar modes, α is 2.80, and with a mean phonon of 46 meV the length √(ħ/2mω) is 8.7 Å. The polaron is bound by 135 meV, and its mass is 2.2. The bands' mixing, which is left out, would make the polaron heavier. By direction and band, the masses run from about 0.49 to 2.3 or more, so one mass stands for them only roughly.", "The remaining notes are on the crystal's structure and ground state.", "The ground state's band edges weren't searched for again with spin–orbit coupling, so its gap with that may be too wide.", "Without spin–orbit coupling, a wide gap in r²SCAN of an oxide of Bi is typically within about 10% of the measured edge of absorption."]}, "run_times": {"this_property": ["r²SCAN DFPT Γ-point phonons, permittivity and Born charges with their ground state (33 atoms, 3×3×3 k-mesh, 4×4×4 k-mesh for the field's response in a reduced basis): 30 min on 16 vCPUs (AMD EPYC).", "r²SCAN single point with band energies, 2 runs (33 atoms, 3×3×3 k-mesh, bands at 56 k-points): 31 s to 1.9 min each on 16 vCPUs (AMD EPYC).", "Together these used 8.6 vCPU-hours."]}}